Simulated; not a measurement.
{"formula": "CuBrCl", "space_group": "Cm", "property": "magnetic ground state among collinear orders", "method": {"name": "r²SCAN+rVV10", "program": "dft", "known_error": "On insulators without a U in our tests, it told rightly whether a magnet has a net moment or is an antiferromagnet in 124 of 135, missed measured ordered moments by 0.4 μB on average, and gave an order to 9 of 22 that really have none. Its competing phases and elements may have used any of our builds. Put on one zero, their energies agreed within 0.13 meV per atom in nine of ten, but about one magnetic run in fifty ended in another state."}, "notes": ["The moments are spins alone, and a site's is that within a sphere whose radius is about 0.4 of its atom's shortest bond.", "Without a U, the gap in r²SCAN+rVV10 of a compound with moments on an open d shell can be several times too narrow."], "caution": "Some of these results are doubtful; see the notes after them.", "values": {"magnetic_order": "antiferromagnetic", "kind_of_order_is_decided_in_this_method": true, "net_moment_μB_per_formula_unit": 0.0, "site_moments_μB": {"Cu": [0.51, -0.51], "Br": [0.17, -0.17, 0.0], "Cl": [0.14, -0.14, 0.0]}, "list_of_orders": [{"order": "the ground state's order (spins opposed in half of the Cu–Cu pairs at 3.40 Å, 3/4 at 3.86 Å and 1/4 at 6.15 Å)", "energy_meV_per_magnetic_atom": -23}, {"order": "spins opposed in half of the Cu–Cu pairs at 3.40 Å, 1/4 at 3.86 Å and 3/4 at 6.15 Å", "energy_meV_per_magnetic_atom": -19.8}, {"order": "spins opposed in half of the Cu–Cu pairs at 3.40 Å, 1/4 at 3.86 Å and 1/4 at 6.15 Å", "energy_meV_per_magnetic_atom": -19.7}, {"order": "spins opposed in half of the Cu–Cu pairs at 3.40 Å, 3/4 at 3.86 Å and 3/4 at 6.15 Å", "energy_meV_per_magnetic_atom": -19.6}, {"order": "parallel spins", "energy_meV_per_magnetic_atom": 0}, {"order": "spins opposed in all of the Cu–Cu pairs at 3.40 Å, half at 3.86 Å and half at 6.15 Å", "energy_meV_per_magnetic_atom": 8.7}]}, "structure": {"cell": {"a": 6.969, "b": 3.379, "c": 6.886, "beta": 121.36}, "sites": [["Cu", "2a", 0, 0, 0], ["Br", "2a", 0.4939, 0, 0.7474], ["Cl", "2a", 0.509, 0, 0.2278]], "relaxed_in": "r²SCAN+rVV10", "starting_structure": "a calculated one from the Open Quantum Materials Database"}, "ground_state": {"method": "r²SCAN+rVV10", "program": "dft", "energy_above_hull_meV_per_atom": 3}, "notes_on_the_results": {"notes": ["By their coarse meshes of k-points, the list's energies can be several meV off.", "Spins are opposed in half of the Cu–Cu pairs at 3.38 Å and in 3/4 at 3.87 Å.", "This is the lowest state found from 15 collinear starts. The list's distances and energies, per Cu, are from rougher runs with fewer k-points, on the structure relaxed from parallel spins. With the two compared states relaxed and with the full k-points, this state lies 26 meV per Cu below parallel spins. The list leaves out further states, from −6.6 up.", "In its magnetic order, a distortion shifts atoms by up to 0.01 Å, which is averaged out in the structure that is given. Before that averaging, half of Cu has 3 Cl (1 at 2.28, 1 at 2.29 and 1 at 3.06 Å) and half has 3 Cl (1 at 2.28, 1 at 2.29 and 1 at 3.03 Å)."]}}